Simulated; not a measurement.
{"formula": "RaHf(AsO4)2", "space_group": "C2/m", "property": "refractive index and optical absorption", "method": {"name": "r²SCAN by independent particles, moved to HSE06's gap, without excitons, local fields, phonons or spin–orbit coupling", "program": "dft", "known_error": "In our tests on 54 crystals with direct gaps over 1.2 eV, it missed the refractive index measured below the gap by 3% on average, while Abbe numbers were about a quarter too high, and absorption near the edge was often only half the measured."}, "notes": ["The onsets share the error of HSE06's gap. In our tests on 19 crystals other than halides to which it gave over 6 eV, HSE06 missed the measured gap, mostly an edge of absorption, by 0.65 eV on average, and was usually too narrow.", "The remaining notes are on the crystal's structure and ground state.", "Nearly all the compounds of Ra from which the hull is built are copies of like elements' compounds, so a missing competing phase is likelier than usual.", "The gap in r²SCAN is typically 20 to 30% too narrow, by our tests."], "structure": {"cell": {"a": 8.72, "b": 5.567, "c": 8.158, "beta": 93.85}, "sites": [["Ra", "2a", 0, 0, 0], ["Hf", "2c", 0, 0, 0.5], ["As", "4i", 0.368, 0, 0.7114], ["O", "4i", 0.2295, 0, 0.5588], ["O", "4i", 0.3117, 0, 0.9018], ["O", "8j", 0.0216, 0.2528, 0.3141]], "relaxed_in": "r²SCAN", "starting_structure": "a guess, made by putting other elements into another crystal's structure, with its cell estimated from like compounds, by learned potentials and a fit to DFT's volumes"}, "values": {"refractive_index_at_long_wavelengths": 1.72, "electronic_permittivity": 2.96, "refractive_index_at_589_nm": 1.74, "refractive_index_at_589_nm_by_polarisation": {"along b": 1.72, "at 11° from a": 1.74, "at 15° from c": 1.76}, "birefringence_at_long_wavelengths": 0.039, "birefringence_at_589_nm": 0.04, "abbe_number": 53, "onset_of_direct_absorption_at_1_per_μm_eV": 6.4, "onset_above_band_gap_eV": 0.36, "onset_of_direct_absorption_at_10_per_μm_eV": 7.04, "direct_absorption_at_589_nm_per_μm": 0, "efficiency_of_an_ideal_solar_cell_0.5_μm_thick_by_direct_absorption_percent": 0.0}, "ground_state": {"method": "r²SCAN", "program": "dft", "energy_above_hull_meV_per_atom": 0, "magnetic_order": "none"}, "notes_on_the_results": {"notes": ["Every transition is moved up by 1.18 eV, which makes the least direct gap 6.07 eV, as in HSE06. The band gap in HSE06 is 6.03 eV, and without phonons nothing is absorbed between the two.", "The transition across r²SCAN's least direct gap, at Γ, is weak: its Kane energy 2|p|²/m is 0.40 eV, as a mean over polarisations. The first transition at that point whose mean Kane energy is 1 eV or more lies 0.71 eV higher.", "Direct absorption that is under 1 per μm, but can still matter in a thick piece, begins at the least direct gap of 6.07 eV.", "Some polarisation reaches 1 per μm at 6.26 eV, and at 6.79 eV all of them do, a spread of 0.53 eV. The first polarisation lies along b and the last at 10° from c, 90° apart.", "Up to 13 eV, the mean ε₂, smoothed by 0.1 eV, has peaks of 3.6 at 8.1 eV, 3.2 at 9.4 eV and 3.2 at 11.1 eV."]}, "run_times": {"this_property": ["HSE06 single point with band energies (12 atoms, 30 k-points, bands at 6 k-points): 13 s on 16 vCPUs (Intel Xeon).", "r²SCAN single point with independent-particle optics, 2 runs (12 atoms, 96 k-points): 44 s (1 k-point for the optics, 35 empty bands) and 8.6 min (51 empty bands, k·p interpolation between the k-points) on 4 vCPUs (Intel Xeon).", "Together these used 41 vCPU-minutes."]}}